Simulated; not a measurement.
{"guest": "S", "face": "δ-Ni₂Si(100)", "about": "S on the face and between the atoms under it. That bears on whether it gathers at the face of a growing film of Ni2Si, or is buried in it. The face was cut from the crystal with a = 5.02, b = 3.71, c = 7.04 Å, with Ni outermost.", "coverage": "1 S atom in the cell, or 1.9 on each nm²", "method": "Plane-wave PAW DFT in VASP 6.6.1, with its usual datasets at 450 eV. rev-vdW-DF2 made the structures, from the proposals of the learned potential PET-MAD. RPBE, BEEF-vdW and r²SCAN+rVV10 are single points on those, with all lengths scaled to each one's own lattice. The face is an ideal one, in a small cell with no other defect, and energies are electronic unless they say otherwise. The slab is Ni40Si20, 11.9 Å thick with its lowest 24 atoms held, in a cell of 0.52 nm² by 25.6 Å. Its k-mesh is 3×3 for structures and 4×5 shifted for energies, which are extrapolated from a Gaussian smearing of 0.2 eV, and have a dipole correction. The slab's runs have no spin, and each state was tested for a magnet from one start in rev-vdW-DF2. As the clean slab relaxed, an atom moved by 0.44 Å from the ideal cut. Against rev-vdW-DF2's, lengths are +1.2% in RPBE, +0.7% in BEEF-vdW, -0.9% in r²SCAN+rVV10. A depth is measured from the surface that a ball of radius 4 Å traces as it rolls over the film's nuclei. An atom is on the face where that is negative, shallow down to 2.15 Å, and deep from there to 4.3 Å.", "search": "PET-MAD relaxed 224 starts of the atom, on the face and under it, and found 9 minima that leave the other atoms on their sites. DFT relaxed the lowest few of each zone, and also started in up to three shallow holes where PET-MAD has no minimum. A zone's state is the lowest that ended there. Any structure in which whole planes of the film had slid was set aside, even if lower, since these values are for the unfaulted film. PET-MAD then tried 0 bands between near minima, and 0 pushes of the atom. A top is the highest saddle that DFT converged on the lowest route that was found between two states, and was followed down on both sides. A route may begin at any site on the face whose depth is less than −0.8 Å, since moves along the face are taken to be easier. A lower state or route may exist, and a hop this near the face needn't have the bulk's barrier. Last, as a test, each buried state with a film atom over 0.6 Å off its clean site was shaken at random, by about 0.08 Å an atom, and relaxed again. One such shake can miss an unstable state.", "known_errors": ["Our check against measurements, mostly quoted ones, had only lone atoms in pure metals, with no halogen and only two on a lattice site. It added the interstitials' zero-point energies. For the deepest H's energy against the enthalpy of solution in the bulk, in 14 cases (H), rev-vdW-DF2 was off by a mean 0.11 eV (24% of their mean size), and by 21% in the changes between them, which met our mark. The first figure is 42% in RPBE, 52% in BEEF-vdW and 23% in r²SCAN+rVV10. For the face's state against the deepest, beside the enthalpy of segregation, in 15 cases (C, S, Si and H), rev-vdW-DF2 was off by a mean 0.29 eV (23% of their mean size), and by 56% in the changes between them, which missed our mark. The first figure is 25% in RPBE, 25% in BEEF-vdW and 30% in r²SCAN+rVV10. Those on a lattice site were off by 0.70 eV (50%) and 0.75 eV (79%), against measurements that we had marked beforehand as weak.", "For the barriers against measured ones, most of which are of diffusion in the bulk and were set beside the inner hop's, in 15 cases (C, H, N and O), rev-vdW-DF2 was off by a mean 0.24 eV (18% of their mean size), and by 34% in the changes between them, which missed our mark. The first figure is 17% in RPBE, 19% in BEEF-vdW and 19% in r²SCAN+rVV10.", "In random samples, the differences between a case's states and tops moved by a mean 0.01 eV (1% of their mean size) and at most 0.10 eV, in 174 cases, with two more k-points each way in rev-vdW-DF2. Lone atoms' formation energies then moved by a mean 0.01 eV (1% of their mean size) and at most 0.14 eV, in 171 cases. The Bader charges' grid wasn't tested.", "Our DFT code, a second code with its own datasets, differed on the energies between states and tops by a mean 0.02 eV (1% of their mean size) and at most 0.14 eV, in 122 cases, and in r²SCAN+rVV10 by a mean 0.02 eV (1% of their mean size) and at most 0.15 eV, in 122 cases. It didn't repeat the formation energies.", "On lattice sites, a larger slab moved those differences in rev-vdW-DF2 by a mean 0.11 eV (13% of their mean size) and at most 0.53 eV, in 18 cases, and the formation energies by a mean 0.09 eV (5% of their mean size) and at most 0.59 eV, in 20 cases.", "Between the atoms, a larger slab moved those differences in rev-vdW-DF2 by a mean 0.08 eV (4% of their mean size) and at most 0.37 eV, in 9 cases, and the formation energies by a mean 0.05 eV (4% of their mean size) and at most 0.20 eV, in 9 cases.", "With three times the starts, on the same potential, 1 of 119 states and 1 of 15 tops were new or over 0.05 eV lower."], "states": {"on the face": {"formation_energy_eV": {"from": "H2S less H2, in the gas", "rev-vdW-DF2": -1.55, "RPBE": -1.06, "BEEF-vdW": -1.36, "r²SCAN+rVV10": -1.6, "range": "0.54 eV, 39% of their mean size", "signs": "agree"}, "in_rev-vdW-DF2": {"depth_Å": -1.65, "height_over_the_clean_face's_outermost_atoms_Å": 1.26, "nearest_neighbours_Å": {"Ni": [2.17, 2.17], "Si": [2.34]}, "bader_charge_e": -0.63, "largest_move_of_a_film_atom_Å": 0.25, "strain_energy_of_the_film_without_its_guests_on_the_structures_mesh_eV": 0.21, "wavenumbers_cm-1": "104 274 277", "it_and_its_neighbours_Å": "S 0.00 0.00 1.26; Ni 0.55 -1.73 0.08; Ni -1.12 1.43 0.08; Si 0.92 0.49 -0.84"}}, "shallow": {"formation_energy_eV": {"from": "H2S less H2, in the gas", "rev-vdW-DF2": 0.89, "RPBE": 1.59, "BEEF-vdW": 1.24, "r²SCAN+rVV10": 1.12, "range": "0.70 eV, 58% of their mean size", "signs": "agree"}, "energy_over_that_on_the_face_eV": {"rev-vdW-DF2": 2.44, "RPBE": 2.65, "BEEF-vdW": 2.6, "r²SCAN+rVV10": 2.73, "range": "0.29 eV, 11% of their mean size", "signs": "agree"}, "in_rev-vdW-DF2": {"depth_Å": 1.22, "height_over_the_clean_face's_outermost_atoms_Å": -1.53, "nearest_neighbours_Å": {"Ni": [2.2, 2.22, 2.22, 2.26, 2.26, 2.29, 2.49], "Si": [2.36]}, "bader_charge_e": -0.69, "largest_move_of_a_film_atom_Å": 1.38, "strain_energy_of_the_film_without_its_guests_on_the_structures_mesh_eV": 1.48, "wavenumbers_cm-1": "251 284 292", "it_and_its_neighbours_Å": "S 0.00 0.00 -1.53; Ni 1.92 1.01 -1.90; Ni 0.04 1.94 -0.46; Ni 1.63 -1.07 -0.47; Ni -1.63 1.35 -2.32; Ni 0.19 -2.10 -2.33; Ni 0.17 0.09 -3.81; Si -0.63 -0.33 0.73; Ni -2.18 -1.15 -1.16"}}, "deep": {"formation_energy_eV": {"from": "H2S less H2, in the gas", "rev-vdW-DF2": 3.73, "RPBE": 4.24, "BEEF-vdW": 4.1, "r²SCAN+rVV10": 4.35, "range": "0.62 eV, 15% of their mean size", "signs": "agree"}, "energy_over_that_on_the_face_eV": {"rev-vdW-DF2": 5.28, "RPBE": 5.31, "BEEF-vdW": 5.46, "r²SCAN+rVV10": 5.95, "range": "0.67 eV, 12% of their mean size", "signs": "agree"}, "in_rev-vdW-DF2": {"depth_Å": 3.83, "height_over_the_clean_face's_outermost_atoms_Å": -4.77, "nearest_neighbours_Å": {"Ni": [2.06, 2.09, 2.18, 2.18, 2.19]}, "bader_charge_e": -0.68, "largest_move_of_a_film_atom_Å": 1.24, "strain_energy_of_the_film_without_its_guests_on_the_structures_mesh_eV": 2.95, "wavenumbers_cm-1": "306 336 437", "it_and_its_neighbours_Å": "S 0.00 0.00 -4.77; Ni 1.74 0.92 -4.16; Ni -1.50 -0.79 -3.55; Ni 0.13 -2.08 -5.40; Ni -1.65 1.28 -5.39; Ni 0.05 0.03 -6.95"}}}, "barriers": {"from the face to the shallow state": "Unknown, which doesn't show that it's high. The search hadn't ended after 170 DFT calculations.", "from the shallow state to the deep state": "Unknown, which doesn't show that it's high. The search with the potential found no route."}, "doubts": ["Some of these results are doubtful; see the notes after them."], "notes_on_the_results": {"doubts": ["The clean slab may be a magnet, as its test with spin gave no usable energy.", "The shallow state has one of the film's atoms 1.4 Å off its site, so its energy includes that rearrangement.", "The deep state has one of the film's atoms 1.2 Å off its site, so its energy includes that rearrangement.", "The deep state isn't the lowest that was found. A structure with one of the film's atoms moved by over 1.5 Å lies 2.81 eV lower, in rev-vdW-DF2 on the structures' mesh, and such structures weren't sought for themselves."]}, "run_times": ["a search with the learned potential PET-MAD, 4 runs (60 to 61 atoms): 48 to 385 s each on 16 vCPUs (AMD EPYC, Intel Xeon).", "rev-vdW-DF2 single point on a slab in our DFT code, 4 runs (60 to 61 atoms): 34 to 54 s each on 16 vCPUs (AMD EPYC).", "r²SCAN+rVV10 single point on a slab in our DFT code, 4 runs (60 to 61 atoms): 104 to 303 s each on 16 vCPUs (AMD EPYC, Intel Xeon)."]}